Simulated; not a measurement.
{"material": "amorphous Si₀.₈Sr₀.₂O₁.₈ on SiGe", "family": "amorphous insulators on silicon, germanium and other cubic channels", "design": {"channel": "SiGe", "host": "Si", "guest": "Sr", "share": 0.2, "nitrogen": 0}, "what": "one periodic stack of amorphous Si₀.₈Sr₀.₂O₁.₈ and SiGe(001), with two interfaces", "formula": "Sr9Ge44O97Si80", "method": "A stack is periodic, with two abrupt interfaces on SiGe(001), and has no native oxide, interlayer, hydrogen or fixed charge. The insulator has just enough extra anions to take the electrons of the faces' cut bonds. The channel is an unstrained, ordered cell of eight atoms, and not a random alloy. The insulator was melted and quenched between the faces by the learned potential PET-MAD, with every mass set to 25 u, under restraints that keep the channel whole, its back bonds free of anions, the anions apart and the film unpolarised. Then r²SCAN relaxed it for up to about eight steps at one k-point, with the channel's inner planes held, and lined up the two sides by the potentials at their atoms. The insulator's edges are medians over 6 cells of the glass alone, which PET-MAD quenched and r²SCAN relaxed. They are from PBE0 with 1/ε∞ of exact exchange, in one snapshot of PET-MAD's zero-point and 300 K vibrations. The channel's edges are HSE06's at r²SCAN's lattice, with the valence edge raised as spin–orbit coupling raises r²SCAN's. The code is our DFT code, but for the channel's lattice and spin–orbit shift and the glass's ε∞, which are VASP's.", "check_against_measurements": {"summary": "This method failed its check, against internal photoemission from one group on 12 channels and photoemission from seven groups on silicon. Between channels, a change in the insulator's conduction edge over the channel's valence edge was 0.68 eV off (root mean square), where 0.5 was allowed and predicting no change gives 0.70. A change of insulator was 0.69 eV off for electrons, against 0.64, and 0.87 for holes, against 0.92. Without silica, both were about twice as far off as predicting no change. Against internal photoemission, the conduction edges of insulators other than silica lay 0.5 eV too low on silicon, on average, and 0.5 eV too high on germanium. Barriers for holes were 0.7 eV too high on average, and Al₂O₃'s and HfO₂'s on silicon 0.9 to 2.3 eV too high. Nine of the alloy channels weren't compared, SiGe among them. The channel's gap, which the barrier for electrons subtracts, is unchecked, as are the density, the permittivity and the bonds.", "properties": {}}, "caveats": ["The potential feels no long-range field, and it sets where the ions near the interface end up, and so the interface's dipole. Melting eight pairs again in r²SCAN moved their mean barriers by up to 0.7 eV, and the standard errors leave that out.", "A stack has a gap if r²SCAN gives it over 0.3 eV at its one k-point. The others are averaged in, and the mean is unsound if they are the majority.", "By our own rule, a cell is partly crystallised if its cations' strongest Bragg peak is over half a perfect crystal's. Glassy ones have 0.15 to 0.4 of it, and some lie between.", "The hybrid's gaps of these glasses can miss those of real films by about 2 eV either way. Silica's is 9.9 eV against a measured 8.9 (Afanas'ev and Stesmans, 2000)."], "this_stack": {"electron_barrier_ev": 2.891, "hole_barrier_ev": 4.422, "r2scan_gap_at_one_k_point_ev": 0.195}, "mean_of_all_stacks": {"electron_barrier_ev": 3.106, "hole_barrier_ev": 4.207, "percent_with_a_gap": 60.0}, "partly_crystallised": false, "strongest_bragg_peak_of_the_cations": 0.184, "mean_atom_of_the_channel_faces": {"bonds_to_insulator_anions": 2.0, "bonds_to_insulator_cations": 0.0, "bonds_along_the_face": 0.125, "share_with_under_four_bonds": 0.062}, "largest_force_left_ev_angstrom": 0.298, "quench_ps": 13.8, "structure_from_learned_potential": {"lattice_angstrom": [[11.106, 0.0, 0.0], [0.0, 11.106, 0.0], [0.0, 0.0, 32.891]], "sites_fractional": [["Si", 0.0637, 0.9923, 0.4444], ["Ge", 0.2073, 0.2465, 0.4235], ["Si", 0.0086, 0.5774, 0.4397], ["Ge", 0.25, 0.717, 0.4248], ["Si", 0.5085, 0.9995, 0.4254], ["Ge", 0.7799, 0.2549, 0.4127], ["Si", 0.5195, 0.5125, 0.4216], ["Ge", 0.7136, 0.7258, 0.4168], ["Si", 0.0948, 0.3865, 0.3821], ["Ge", 0.3804, 0.1356, 0.3859], ["Si", 0.129, 0.8737, 0.3872], ["Ge", 0.3838, 0.6132, 0.3778], ["Si", 0.6242, 0.3711, 0.3808], ["Ge", 0.9037, 0.1, 0.3814], ["Si", 0.6107, 0.8762, 0.3776], ["Ge", 0.8795, 0.6189, 0.3817], ["Si", 0.0008, 0.2497, 0.3377], ["Ge", 0.2517, 0.0016, 0.3419], ["Si", 0.0047, 0.753, 0.3408], ["Ge", 0.2397, 0.4923, 0.3393], ["Si", 0.5013, 0.2495, 0.3386], ["Ge", 0.7474, 0.0027, 0.3388], ["Si", 0.4977, 0.7476, 0.3363], ["Ge", 0.7484, 0.4978, 0.338], ["Si", 0.1223, 0.125, 0.2955], ["Ge", 0.3778, 0.375, 0.2955], ["Si", 0.1223, 0.625, 0.2955], ["Ge", 0.3778, 0.875, 0.2955], ["Si", 0.6223, 0.125, 0.2955], ["Ge", 0.8778, 0.375, 0.2955], ["Si", 0.6223, 0.625, 0.2955], ["Ge", 0.8778, 0.875, 0.2955], ["Si", 0.0027, 0.0, 0.2532], ["Ge", 0.2472, 0.25, 0.2532], ["Si", 0.0027, 0.5, 0.2532], ["Ge", 0.2472, 0.75, 0.2532], ["Si", 0.5027, 0.0, 0.2532], ["Ge", 0.7472, 0.25, 0.2532], ["Si", 0.5027, 0.5, 0.2532], ["Ge", 0.7472, 0.75, 0.2532], ["Si", 0.1223, 0.375, 0.211], ["Ge", 0.3778, 0.125, 0.211], ["Si", 0.1223, 0.875, 0.211], ["Ge", 0.3778, 0.625, 0.211], ["Si", 0.6223, 0.375, 0.211], ["Ge", 0.8778, 0.125, 0.211], ["Si", 0.6223, 0.875, 0.211], ["Ge", 0.8778, 0.625, 0.211], ["Si", 0.0027, 0.25, 0.1688], ["Ge", 0.2472, 0.0, 0.1688], ["Si", 0.0027, 0.75, 0.1688], ["Ge", 0.2472, 0.5, 0.1688], ["Si", 0.5027, 0.25, 0.1688], ["Ge", 0.7472, 0.0, 0.1688], ["Si", 0.5027, 0.75, 0.1688], ["Ge", 0.7472, 0.5, 0.1688], ["Si", 0.1223, 0.125, 0.1266], ["Ge", 0.3778, 0.375, 0.1266], ["Si", 0.1223, 0.625, 0.1266], ["Ge", 0.3778, 0.875, 0.1266], ["Si", 0.6223, 0.125, 0.1266], ["Ge", 0.8778, 0.375, 0.1266], ["Si", 0.6223, 0.625, 0.1266], ["Ge", 0.8778, 0.875, 0.1266], ["Si", 0.9974, 0.0036, 0.0852], ["Ge", 0.2521, 0.2508, 0.0833], ["Si", 1.0, 0.5013, 0.0851], ["Ge", 0.2469, 0.7539, 0.0837], ["Si", 0.4995, 0.0039, 0.0828], ["Ge", 0.7452, 0.2559, 0.0843], ["Si", 0.4956, 0.5061, 0.0857], ["Ge", 0.751, 0.7518, 0.0846], ["Si", 0.1244, 0.3815, 0.0441], ["Ge", 0.3837, 0.1354, 0.0376], ["Si", 0.1149, 0.8789, 0.0439], ["Ge", 0.3796, 0.6296, 0.0408], ["Si", 0.6212, 0.3912, 0.0449], ["Ge", 0.8749, 0.1294, 0.0433], ["Si", 0.628, 0.8798, 0.0429], ["Ge", 0.8802, 0.627, 0.0419], ["Si", 0.0189, 0.2371, 0.0049], ["Ge", 0.2228, 0.0228, 0.0016], ["Si", 0.0164, 0.7396, 0.0002], ["Ge", 0.204, 0.5149, 0.9897], ["Si", 0.5294, 0.2585, 0.9989], ["Ge", 0.7312, 0.027, 0.9981], ["Si", 0.5445, 0.7253, 0.0033], ["Ge", 0.7047, 0.5515, 0.0028], ["O", 0.505, 0.8002, 0.963], ["O", 0.1354, 0.447, 0.9471], ["O", 0.5705, 0.3804, 0.6698], ["O", 0.4905, 0.0053, 0.8287], ["Si", 0.6659, 0.4308, 0.5559], ["O", 0.2754, 0.0166, 0.6028], ["O", 0.6153, 0.7886, 0.7067], ["Si", 0.8935, 0.8182, 0.4753], ["O", 0.6145, 0.9617, 0.763], ["O", 0.0538, 0.2572, 0.5956], ["O", 0.4227, 0.8214, 0.7809], ["O", 0.7234, 0.363, 0.8847], ["Si", 0.6081, 0.9717, 0.5087], ["O", 0.3487, 0.3897, 0.8981], ["O", 0.5588, 0.5248, 0.5428], ["Si", 0.4236, 0.5365, 0.5642], ["Si", 0.9793, 0.8051, 0.5669], ["Sr", 0.9569, 0.5649, 0.6439], ["O", 0.7721, 1.0, 0.949], ["O", 0.848, 0.4474, 0.78], ["O", 0.2447, 0.3256, 0.4704], ["Si", 0.7993, 0.9961, 0.5747], ["Si", 0.5973, 0.6217, 0.8795], ["O", 0.1569, 0.5892, 0.4432], ["O", 0.6108, 0.6208, 0.6517], ["O", 0.9682, 0.2916, 0.5226], ["Si", 0.4271, 0.0487, 0.8697], ["O", 0.4415, 0.4608, 0.4593], ["Si", 0.9421, 0.3319, 0.7884], ["Si", 0.5386, 0.742, 0.6672], ["O", 0.4001, 0.7126, 0.6713], ["Si", 0.5822, 0.485, 0.636], ["O", 0.9213, 0.9676, 0.7942], ["Sr", 0.8919, 0.8716, 0.9035], ["O", 0.9932, 0.345, 0.7418], ["O", 0.4541, 0.2601, 0.4995], ["O", 0.9275, 0.7942, 0.9688], ["Sr", 0.3911, 0.613, 0.7882], ["O", 0.195, 0.1967, 0.7449], ["O", 0.4032, 0.214, 0.5758], ["O", 0.6099, 0.025, 0.4618], ["Si", 0.3683, 0.3736, 0.49], ["Sr", 0.2883, 0.5255, 0.6859], ["Sr", 0.17, 0.6178, 0.525], ["Si", 0.5908, 0.9995, 0.6403], ["Sr", 0.2602, 0.8158, 0.6265], ["Si", 0.3511, 0.1318, 0.6135], ["O", 0.4303, 0.3792, 0.8213], ["O", 0.954, 0.3038, 0.9668], ["O", 0.7401, 0.6038, 0.8923], ["O", 0.2009, 0.6256, 0.7468], ["Si", 0.0213, 0.377, 0.9296], ["O", 0.8309, 0.4365, 0.693], ["Si", 0.9493, 0.9261, 0.7482], ["Si", 0.1015, 0.2469, 0.852], ["O", 0.7875, 0.4468, 0.5292], ["Si", 0.1714, 0.973, 0.5302], ["O", 0.6217, 0.292, 0.5532], ["O", 0.1331, 0.9345, 0.4838], ["O", 0.1207, 0.4216, 0.649], ["O", 0.4094, 0.2494, 0.7111], ["O", 0.4566, 0.1928, 0.874], ["O", 0.1159, 0.1058, 0.5378], ["O", 0.9265, 0.4695, 0.9101], ["O", 0.5694, 0.5858, 0.8343], ["Si", 0.7792, 0.4717, 0.9106], ["Sr", 0.681, 0.1565, 0.9062], ["O", 0.8196, 0.9021, 0.7265], ["O", 0.4922, 0.3332, 0.958], ["O", 0.1344, 0.6595, 0.9879], ["O", 0.3433, 0.6542, 0.5686], ["O", 0.6144, 0.6127, 0.4375], ["Si", 0.4759, 0.9509, 0.7826], ["O", 0.9208, 0.7968, 0.5224], ["Si", 0.5058, 0.2091, 0.5421], ["O", 0.0173, 0.6768, 0.5835], ["O", 0.5042, 0.9823, 0.9072], ["O", 0.7392, 0.4675, 0.9585], ["Si", 0.0904, 0.6879, 0.7246], ["O", 0.2659, 0.9693, 0.9543], ["Si", 0.908, 0.0856, 0.8234], ["O", 0.6554, 0.0167, 0.6854], ["O", 0.2501, 0.0549, 0.6956], ["O", 0.065, 0.275, 0.8983], ["Si", 0.5162, 0.3534, 0.7172], ["Si", 0.0075, 0.1891, 0.5556], ["Si", 0.8827, 0.3839, 0.4977], ["O", 0.5525, 0.8587, 0.6351], ["O", 0.3389, 0.4508, 0.532], ["O", 0.0375, 0.8126, 0.7453], ["O", 0.8094, 0.3182, 0.4617], ["O", 0.6938, 0.4561, 0.6041], ["O", 0.5216, 0.8523, 0.508], ["Si", 0.4788, 0.8375, 0.916], ["Si", 0.3829, 0.863, 0.4916], ["O", 0.5443, 0.0719, 0.5365], ["Sr", 0.7863, 0.2226, 0.7025], ["O", 0.3512, 0.5202, 0.9676], ["O", 0.9252, 0.9525, 0.4578], ["O", 0.1009, 0.8799, 0.9005], ["O", 0.8662, 0.2065, 0.7946], ["Si", 0.4288, 0.4478, 0.9335], ["O", 0.1022, 0.1336, 0.4427], ["O", 0.1179, 0.1409, 0.989], ["O", 0.0363, 0.3521, 0.8243], ["O", 0.3142, 0.9407, 0.5265], ["O", 0.5724, 0.7641, 0.8883], ["O", 0.269, 0.2368, 0.6359], ["O", 0.7551, 0.7901, 0.4647], ["O", 0.4551, 0.4754, 0.7324], ["O", 0.8829, 0.8865, 0.5926], ["O", 0.4533, 0.4833, 0.6103], ["O", 0.4785, 0.0912, 0.6376], ["Si", 0.3712, 0.3087, 0.8572], ["O", 0.3937, 0.934, 0.4481], ["O", 0.0612, 0.1977, 0.6721], ["O", 0.6991, 0.0335, 0.6083], ["O", 0.1144, 0.7003, 0.6759], ["O", 0.5231, 0.5436, 0.9148], ["O", 0.34, 0.8093, 0.9047], ["O", 0.3099, 0.7409, 0.4781], ["O", 0.2873, 0.0188, 0.8766], ["Si", 0.1221, 0.1218, 0.7091], ["O", 0.9694, 0.4911, 0.4789], ["Si", 0.234, 0.9158, 0.9085], ["O", 0.1106, 0.8746, 0.5613], ["O", 0.0088, 0.0424, 0.7248], ["Si", 0.9063, 0.4671, 0.7325], ["Si", 0.3277, 0.1419, 0.7291], ["Sr", 0.6409, 0.3905, 0.8116], ["O", 0.8886, 0.1086, 0.5658], ["O", 0.6259, 0.1552, 0.9853], ["O", 0.8212, 0.0593, 0.8603], ["O", 0.6268, 0.2984, 0.7423], ["O", 0.9812, 0.7178, 0.4548], ["O", 0.0442, 0.1208, 0.8377], ["Si", 0.1299, 0.2827, 0.6375], ["O", 0.9697, 0.5954, 0.7268], ["Si", 0.6746, 0.9135, 0.7219], ["O", 0.2428, 0.2505, 0.8452], ["O", 0.7356, 0.9536, 0.532], ["O", 0.4, 0.0584, 0.7596]]}, "structure_after_r2scan": {"lattice_angstrom": [[11.106, 0.0, 0.0], [0.0, 11.106, 0.0], [0.0, 0.0, 32.891]], "sites_fractional": [["Si", 0.0863, 0.989, 0.4491], ["Ge", 0.2072, 0.2464, 0.4197], ["Si", 0.0085, 0.5862, 0.4378], ["Ge", 0.2553, 0.7132, 0.4212], ["Si", 0.502, 0.9999, 0.4231], ["Ge", 0.8076, 0.2666, 0.4083], ["Si", 0.5304, 0.5103, 0.4191], ["Ge", 0.7159, 0.733, 0.4151], ["Si", 0.0838, 0.3759, 0.3796], ["Ge", 0.3816, 0.1414, 0.3846], ["Si", 0.1364, 0.8757, 0.3888], ["Ge", 0.3865, 0.6052, 0.376], ["Si", 0.6352, 0.3684, 0.3795], ["Ge", 0.9089, 0.0896, 0.3801], ["Si", 0.6056, 0.8754, 0.3762], ["Ge", 0.8813, 0.6274, 0.3808], ["Si", 0.9955, 0.2412, 0.3353], ["Ge", 0.2532, 0.0022, 0.3416], ["Si", 0.0089, 0.758, 0.3408], ["Ge", 0.2344, 0.4876, 0.3385], ["Si", 0.5048, 0.2526, 0.3378], ["Ge", 0.7449, 0.0025, 0.3382], ["Si", 0.4957, 0.7447, 0.3352], ["Ge", 0.7529, 0.5012, 0.3375], ["Si", 0.1223, 0.125, 0.2955], ["Ge", 0.3778, 0.375, 0.2955], ["Si", 0.1223, 0.625, 0.2955], ["Ge", 0.3778, 0.875, 0.2955], ["Si", 0.6223, 0.125, 0.2955], ["Ge", 0.8778, 0.375, 0.2955], ["Si", 0.6223, 0.625, 0.2955], ["Ge", 0.8778, 0.875, 0.2955], ["Si", 0.0027, 0.0, 0.2532], ["Ge", 0.2472, 0.25, 0.2532], ["Si", 0.0027, 0.5, 0.2532], ["Ge", 0.2472, 0.75, 0.2532], ["Si", 0.5027, 0.0, 0.2532], ["Ge", 0.7472, 0.25, 0.2532], ["Si", 0.5027, 0.5, 0.2532], ["Ge", 0.7472, 0.75, 0.2532], ["Si", 0.1223, 0.375, 0.211], ["Ge", 0.3778, 0.125, 0.211], ["Si", 0.1223, 0.875, 0.211], ["Ge", 0.3778, 0.625, 0.211], ["Si", 0.6223, 0.375, 0.211], ["Ge", 0.8778, 0.125, 0.211], ["Si", 0.6223, 0.875, 0.211], ["Ge", 0.8778, 0.625, 0.211], ["Si", 0.0027, 0.25, 0.1688], ["Ge", 0.2472, 0.0, 0.1688], ["Si", 0.0027, 0.75, 0.1688], ["Ge", 0.2472, 0.5, 0.1688], ["Si", 0.5027, 0.25, 0.1688], ["Ge", 0.7472, 0.0, 0.1688], ["Si", 0.5027, 0.75, 0.1688], ["Ge", 0.7472, 0.5, 0.1688], ["Si", 0.1223, 0.125, 0.1266], ["Ge", 0.3778, 0.375, 0.1266], ["Si", 0.1223, 0.625, 0.1266], ["Ge", 0.3778, 0.875, 0.1266], ["Si", 0.6223, 0.125, 0.1266], ["Ge", 0.8778, 0.375, 0.1266], ["Si", 0.6223, 0.625, 0.1266], ["Ge", 0.8778, 0.875, 0.1266], ["Si", 0.9993, 0.9998, 0.0843], ["Ge", 0.2534, 0.2487, 0.083], ["Si", 0.0005, 0.4988, 0.0847], ["Ge", 0.2418, 0.7549, 0.0824], ["Si", 0.5005, 0.001, 0.0826], ["Ge", 0.7464, 0.2533, 0.0844], ["Si", 0.4985, 0.5013, 0.0855], ["Ge", 0.7538, 0.7482, 0.0847], ["Si", 0.1222, 0.3751, 0.0434], ["Ge", 0.383, 0.1298, 0.0372], ["Si", 0.1124, 0.8754, 0.04], ["Ge", 0.4, 0.6489, 0.0441], ["Si", 0.6215, 0.3844, 0.0437], ["Ge", 0.8743, 0.1251, 0.0428], ["Si", 0.6286, 0.8742, 0.0431], ["Ge", 0.8804, 0.6217, 0.0411], ["Si", 0.0181, 0.23, 0.0042], ["Ge", 0.2245, 0.0203, 0.0001], ["Si", 0.0182, 0.7258, 0.9984], ["Ge", 0.1892, 0.4928, 0.9852], ["Si", 0.5295, 0.2478, 0.999], ["Ge", 0.7324, 0.0193, 0.9983], ["Si", 0.5579, 0.7196, 0.9999], ["Ge", 0.7086, 0.5399, 0.0018], ["O", 0.5215, 0.7918, 0.959], ["O", 0.1246, 0.4382, 0.9402], ["O", 0.5643, 0.3557, 0.6652], ["O", 0.4755, 0.9893, 0.8209], ["Si", 0.6658, 0.4241, 0.5507], ["O", 0.2514, 0.034, 0.5837], ["O", 0.6174, 0.7703, 0.6991], ["Si", 0.9012, 0.8257, 0.4743], ["O", 0.6048, 0.9387, 0.7571], ["O", 0.0552, 0.2576, 0.5903], ["O", 0.4256, 0.7864, 0.7784], ["O", 0.7081, 0.3439, 0.8838], ["Si", 0.6109, 0.9671, 0.5029], ["O", 0.3452, 0.3677, 0.8975], ["O", 0.559, 0.5211, 0.5408], ["Si", 0.4218, 0.5261, 0.5607], ["Si", 0.976, 0.8063, 0.5666], ["Sr", 0.9535, 0.5528, 0.6406], ["O", 0.7738, 0.9891, 0.949], ["O", 0.8438, 0.431, 0.7751], ["O", 0.2436, 0.338, 0.4638], ["Si", 0.7941, 0.0021, 0.5707], ["Si", 0.5854, 0.5994, 0.8767], ["O", 0.1569, 0.5888, 0.4387], ["O", 0.6036, 0.597, 0.6472], ["O", 0.9685, 0.2946, 0.5189], ["Si", 0.4232, 0.0288, 0.8641], ["O", 0.4556, 0.4551, 0.4572], ["Si", 0.9365, 0.3152, 0.7846], ["Si", 0.5388, 0.7241, 0.66], ["O", 0.3984, 0.7074, 0.6651], ["Si", 0.575, 0.4611, 0.6315], ["O", 0.9105, 0.9582, 0.7877], ["Sr", 0.8932, 0.8639, 0.9032], ["O", 0.9908, 0.3256, 0.7382], ["O", 0.4398, 0.2471, 0.4935], ["O", 0.9309, 0.7615, 0.9633], ["Sr", 0.3796, 0.5805, 0.7864], ["O", 0.1968, 0.1699, 0.7366], ["O", 0.4176, 0.2152, 0.5723], ["O", 0.6111, 0.0254, 0.4569], ["Si", 0.3689, 0.3718, 0.4848], ["Sr", 0.2828, 0.5243, 0.6807], ["Sr", 0.1685, 0.6273, 0.522], ["Si", 0.5791, 0.9786, 0.6325], ["Sr", 0.252, 0.8285, 0.631], ["Si", 0.3449, 0.1287, 0.6032], ["O", 0.4196, 0.3589, 0.8189], ["O", 0.9507, 0.2928, 0.9654], ["O", 0.7279, 0.5834, 0.8893], ["O", 0.1947, 0.6178, 0.743], ["Si", 0.0109, 0.3599, 0.926], ["O", 0.8288, 0.4169, 0.6883], ["Si", 0.9381, 0.9157, 0.7419], ["Si", 0.0926, 0.2287, 0.8492], ["O", 0.7901, 0.4512, 0.5269], ["Si", 0.1867, 0.9737, 0.5385], ["O", 0.625, 0.2874, 0.5401], ["O", 0.1574, 0.9352, 0.4883], ["O", 0.1223, 0.4124, 0.6455], ["O", 0.4147, 0.2084, 0.7037], ["O", 0.4523, 0.1725, 0.8695], ["O", 0.0913, 0.091, 0.5343], ["O", 0.9143, 0.4472, 0.9051], ["O", 0.5592, 0.5578, 0.832], ["Si", 0.7679, 0.4533, 0.9085], ["Sr", 0.6739, 0.1371, 0.9056], ["O", 0.8097, 0.9025, 0.7181], ["O", 0.4896, 0.3182, 0.9573], ["O", 0.1398, 0.6441, 0.9894], ["O", 0.3423, 0.6433, 0.5659], ["O", 0.6217, 0.6141, 0.4351], ["Si", 0.4678, 0.9197, 0.7771], ["O", 0.9235, 0.7976, 0.5213], ["Si", 0.5074, 0.2032, 0.5342], ["O", 0.9987, 0.6746, 0.583], ["O", 0.5054, 0.9629, 0.9002], ["O", 0.7348, 0.4546, 0.9569], ["Si", 0.0828, 0.6759, 0.7205], ["O", 0.273, 0.9755, 0.9519], ["Si", 0.8983, 0.0706, 0.8194], ["O", 0.631, 0.0011, 0.679], ["O", 0.2393, 0.0287, 0.6847], ["O", 0.0525, 0.255, 0.8953], ["Si", 0.5041, 0.3265, 0.7121], ["Si", 0.9989, 0.1888, 0.5515], ["Si", 0.8854, 0.3905, 0.4948], ["O", 0.5607, 0.8347, 0.6263], ["O", 0.3407, 0.4443, 0.5276], ["O", 0.0184, 0.7964, 0.7403], ["O", 0.8115, 0.3291, 0.4585], ["O", 0.6861, 0.4298, 0.6001], ["O", 0.5298, 0.8447, 0.5019], ["Si", 0.4776, 0.821, 0.9128], ["Si", 0.3857, 0.8555, 0.4899], ["O", 0.5388, 0.064, 0.5305], ["Sr", 0.7676, 0.2104, 0.6949], ["O", 0.342, 0.4989, 0.9686], ["O", 0.9438, 0.9593, 0.4603], ["O", 0.1002, 0.8735, 0.903], ["O", 0.8568, 0.193, 0.7917], ["Si", 0.4214, 0.43, 0.9335], ["O", 0.1161, 0.1305, 0.4429], ["O", 0.1192, 0.1379, 0.9872], ["O", 0.0315, 0.3344, 0.8204], ["O", 0.3245, 0.9111, 0.5302], ["O", 0.5584, 0.7424, 0.8826], ["O", 0.2671, 0.2244, 0.6299], ["O", 0.7634, 0.8018, 0.4618], ["O", 0.4326, 0.4434, 0.7261], ["O", 0.8814, 0.8974, 0.5896], ["O", 0.4467, 0.4649, 0.6061], ["O", 0.4504, 0.0479, 0.6269], ["Si", 0.3642, 0.2891, 0.8559], ["O", 0.3897, 0.9403, 0.4488], ["O", 0.0594, 0.1849, 0.6654], ["O", 0.6854, 0.0298, 0.603], ["O", 0.1098, 0.6944, 0.6723], ["O", 0.5106, 0.5291, 0.9138], ["O", 0.3355, 0.796, 0.9078], ["O", 0.3185, 0.7327, 0.4739], ["O", 0.2851, 0.9971, 0.8725], ["Si", 0.1169, 0.103, 0.7011], ["O", 0.9715, 0.4997, 0.4773], ["Si", 0.2343, 0.9075, 0.9091], ["O", 0.1128, 0.865, 0.5641], ["O", 0.0041, 0.0258, 0.7174], ["Si", 0.9044, 0.447, 0.7278], ["Si", 0.324, 0.1068, 0.7204], ["Sr", 0.6335, 0.3648, 0.81], ["O", 0.8722, 0.124, 0.5651], ["O", 0.6263, 0.1456, 0.9844], ["O", 0.812, 0.0428, 0.8562], ["O", 0.6172, 0.2826, 0.7385], ["O", 0.9905, 0.7269, 0.4536], ["O", 0.0357, 0.1035, 0.8334], ["Si", 0.1283, 0.2748, 0.6326], ["O", 0.9685, 0.575, 0.7209], ["Si", 0.664, 0.8993, 0.7151], ["O", 0.2346, 0.2315, 0.8442], ["O", 0.7383, 0.9588, 0.5271], ["O", 0.3845, 0.0105, 0.749]]}, "definitions": "The barrier for holes is the channel's valence edge less the insulator's, and that for electrons is the insulator's conduction edge less the channel's. By our own rule, the glass's valence edge passes over one filled level for every 20 anions, which in oxides usually puts it 0.2 to 0.7 eV under the highest, and with nitrogen can put it further. Its conduction edge passes over up to as many empty levels that are spread over fewer than ten atoms.", "run_times": ["r²SCAN and HSE06 on the channel's crystal in our DFT code (8 atoms): 40 s on 16 vCPUs (AMD EPYC).", "melt, quench and vibrations of the glass with PET-MAD, 6 runs (112 atoms): 2,653 to 2,902 s each on 4 vCPUs (AMD EPYC).", "r²SCAN relaxation of the glass in our DFT code, 6 runs (112 atoms): 242 to 534 s each on 16 vCPUs (AMD EPYC, Intel Xeon).", "levels of the glass in our DFT code, once with HSE06 and twice with dielectric-dependent PBE0, 6 runs (112 atoms): 227 to 497 s each on 16 vCPUs (AMD EPYC, Intel Xeon).", "melt and quench of the insulator on the channel with PET-MAD, 10 runs (230 atoms): 450 to 1,558 s each on 16 vCPUs (AMD EPYC, Intel Xeon).", "r²SCAN relaxation of the stack in our DFT code, 10 runs (230 atoms): 196 to 459 s each on 16 vCPUs (AMD EPYC, Intel Xeon)."]}